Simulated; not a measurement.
{"formula": "Ti2CuN", "space_group": "Cmcm", "property": "optical response and colour of a metal", "method": {"name": "r²SCAN", "program": "dft", "known_error": "In our tests on 21 metals, its reflectance near 633 nm missed the measured one by 4 percentage points in the median, but by 19 to 28 in copper, TiN and AuAl₂, and in an earlier test by 38 in VN."}, "notes": ["The spectrum is that of independent particles, without local fields or spin–orbit coupling. The free electrons' damping isn't calculated, but taken as 0.1 eV. The transitions between bands are smeared by 0.1 eV, and their lifetimes, which would smooth peaks and dips, are left out.", "A reflectance is a flat surface's at normal incidence, and the colour is that of its mirror reflection in daylight. They and ε are means over polarisations. The film is free-standing and has that mean ε, and the sunlight is AM1.5G. The sphere is far smaller than the wavelength, and a value for a range is a mean over photon energy.", "r²SCAN puts the filled d bands of Cu too high, so any transitions from them begin too low, in a true metal by some tenths of an eV.", "The lowest plasmon is taken as the first energy at which ε₁ rises through zero with an ε₂ under 2, or under 5 if that zero is sharp. The strongest peak of energy loss can lie far higher. Over 8 eV ε₁ often grazes zero, so the plasmon can be many eV wide, and another zero could have counted. Its energy hasn't been tested against measurement."], "values": {"unscreened_plasma_energy_of_free_electrons_eV": 3.28, "least_unscreened_plasma_energy_over_polarisations_eV": 2.66, "polarisation_of_plasmon_and_onset": "along a", "lowest_plasmon_eV": 14.8, "interband_onset_eV": null, "reflectance_percent": {"450 nm": 48, "550 nm": 53, "633 nm": 53, "650 nm": 54}, "permittivity_at_633_nm": {"ε1": -0.3, "ε2": 19}, "interband_ε2": {"0.5 eV": 53, "0.75 eV": 48, "1 eV": 37, "1.25 eV": 32, "1.5 eV": 28, "2 eV": 19, "3 eV": 13, "5 eV": 8.5}, "plasmonic_quality_−ε1/ε2_at_633_nm": 0.02, "colour_CIELAB": {"L*": 78, "a*": -1, "b*": 4, "C*": 4}, "sunlight_absorbed_by_an_opaque_piece_percent": 43, "daylight_through_a_10_nm_film_percent": 25, "width_of_hyperbolic_range_eV": 0.0, "absorption_of_a_small_sphere_in_water_um2_per_um3": {"400 to 700 nm": 16, "700 to 1350 nm": 4.9}, "mean_interband_ε2_from_800_to_2500_nm": 39}, "structure": {"cell": {"a": 2.963, "b": 15.601, "c": 4.159}, "sites": [["Ti", "4c", 0, 0.104, 0.25], ["Ti", "4c", 0, 0.2886, 0.25], ["Cu", "4c", 0, 0.4586, 0.25], ["N", "4c", 0, 0.6967, 0.25]], "relaxed_in": "r²SCAN", "starting_structure": "a calculated one from the Alexandria database"}, "ground_state": {"method": "r²SCAN", "program": "dft", "energy_above_hull_meV_per_atom": 5, "magnetic_order": "none"}, "notes_on_the_results": {"notes": ["The free electrons' plasma energy is 3.28 eV (3.7 along a, 2.7 along b and 3.4 along c). The plasmon is given for light polarised along a, where the crystal conducts best. That polarisation's ε₁ first rises through zero at 0.55 eV, but with an ε₂ of 68 that is too damped to count as a plasmon. The lowest zero that is sharp, or has little loss, is the plasmon at 14.80 eV.", "Up to 8 eV, the mean ε₂ of the transitions between bands has a local peak of 8.7 at 6.0 eV. For light polarised along a, the ε₂ of the transitions between bands is already over 1 at 0.3 eV, the lowest energy that is looked at, so no onset is given. A clear window, in which it stays under 1 just above the plasmon, is looked for only where the plasmon lies under 5 eV.", "At 633 nm, by axis, ε is 0.63 + 18i along a, −2.2 + 22i along b and 0.66 + 17i along c. Depending on the polarisation, it reflects 51% along a, 57% along b and 51% along c, a contrast of 6 points.", "The absorption of a small sphere of it in water has no strong, clear peak between 0.5 and 5 eV, but rises to 54 μm² per μm³ by 5 eV. The sphere's plasmon needs ε₁ near −3.5 and a small ε₂.", "From 4.16 eV to 5.76 eV, ε₁ is negative for one polarisation and positive for another, and that is the widest of several such stretches. But to count as hyperbolic it has to be larger in size than ε₂ in both, and no such range is 0.05 eV wide. Within that stretch it comes nearest at 4.52 eV, where ε is 2.5 + 8.1i along a, 1.5 + 7.7i along b and −2.5 + 8.5i along c."]}, "run_times": {"this_property": ["r²SCAN single point with independent-particle optics (8 atoms, 640 k-points, 320-point k-mesh for the optics, 102 bands, k·p interpolation between the k-points): 78 s on 4 vCPUs (AMD EPYC)."]}}